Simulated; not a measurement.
{"formula": "TlHgCl3", "space_group": "Pnma", "property": "the gap and the moments in a hybrid functional", "method": {"name": "a hybrid functional, starting from the crystal as relaxed in r²SCAN+rVV10", "program": "dft", "settings": {"hybrid": "r2SCAN0"}, "run_in": "r²SCAN0", "as_run": ["The DFT code calculated the crystal as relaxed in r²SCAN+rVV10, with no atom moved, in r²SCAN0, which has 25% exact exchange at every range, with the rest of exchange and correlation from r²SCAN."], "in_general": "Bands and any moments are made self-consistent in the hybrid from the ground state's magnetic order, with atoms held and without spin–orbit coupling. The less a crystal screens, the more exact exchange it needs. In our tests against 125 nonmagnetic solids' measured gaps, HSE06 was mostly nearer where PBE0 gave under 5 eV, which averaged 0.5 too wide. PBE0 was nearer above. Beyond 6.5 eV both fell short. The DFT code gives the levels and the moments, and our own scripts find the band edges among them.", "caveats": ["Spin–orbit coupling, which is left out, may narrow this gap. In our tests on 202 insulators with thallium, pooled over methods from PBE and r²SCAN to hybrids and G₀W₀, it took 0.15 eV off the gap in the median, and up to 1.0."]}, "notes": ["The DFT code calculated the crystal as relaxed in r²SCAN+rVV10, with no atom moved, in r²SCAN0, which has 25% exact exchange at every range, with the rest of exchange and correlation from r²SCAN."], "values": {"band_gap_by_r²SCAN0_in_eV": 4.4}, "structure": {"cell": {"a": 8.911, "b": 4.275, "c": 14.072}, "sites": [["Tl", "4c", 0.0601, 0.25, 0.1704], ["Hg", "4c", 0.3268, 0.25, 0.95], ["Cl", "4c", 0.2201, 0.25, 0.7909], ["Cl", "4c", 0.3441, 0.25, 0.5134], ["Cl", "4c", 0.4594, 0.25, 0.1044]], "relaxed_in": "r²SCAN+rVV10", "starting_structure": "a calculated one from the Materials Project"}, "notes_on_the_results": {"notes": ["Band gap (r²SCAN0): 4.40 eV, direct, at the zone-boundary point k = (0, 0, 0.5). Spin–orbit coupling, which is left out, may narrow this gap. In our tests on 202 insulators with thallium, pooled over methods from PBE and r²SCAN to hybrids and G₀W₀, it took 0.15 eV off the gap in the median, and up to 1.0. r²SCAN+rVV10's own gap is 2.76 eV, and direct. Here k is in the reciprocal axes of the conventional cell."]}, "run_times": {"this_calculation": ["r²SCAN0 single point with band energies (20 atoms, 24 k-points, bands at 7 k-points): 38 s on 32 vCPUs (AMD EPYC)."]}}